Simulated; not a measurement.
{"formula": "Sc4RuCu3", "space_group": "P4/mmm", "property": "electric field gradients and quadrupole couplings", "method": {"name": "r²SCAN", "program": "dft", "known_error": "In our tests on 74 crystals, 83 quadrupole couplings of various elements lay typically 10% from the measured ones, and within 25% four times in five, though small ones can be far off."}, "notes": ["The gradients are for atoms at rest. Vzz is the tensor's principal value of largest size. A coupling is the size of eQVzz/h, for the isotope's tabulated quadrupole moment Q (Stone, IAEA, INDC(NDS)-0833, 2021). A site's number counts its element's sites in the structure's order."], "caution": "Some of these results are doubtful; see the notes after them.", "values": {"sites": {"Sc1": {"Vzz_1e21_V_per_m2": 0.51, "asymmetry": 0.0, "isotope": "45Sc", "quadrupole_coupling_size_MHz": 2.73, "highest_NQR_line_MHz": 0.585}, "Sc2": {"Vzz_1e21_V_per_m2": 0.01}, "Ru": {"Vzz_1e21_V_per_m2": 5.19, "asymmetry": 0.0, "isotope": "101Ru", "quadrupole_coupling_size_MHz": 57.7, "highest_NQR_line_MHz": 17.3}, "Cu1": {"Vzz_1e21_V_per_m2": 0.18, "asymmetry": 0.0, "Vzz_axis": "along c", "isotope": "63Cu", "quadrupole_coupling_size_MHz": 0.979, "highest_NQR_line_MHz": 0.489}, "Cu2": {"Vzz_1e21_V_per_m2": -0.84, "asymmetry": 0.0, "Vzz_axis": "along c", "isotope": "63Cu", "quadrupole_coupling_size_MHz": 4.45, "highest_NQR_line_MHz": 2.22}}}, "structure": {"cell": {"a": 3.232, "c": 12.88}, "sites": [["Sc", "2g", 0, 0, 0.1194], ["Sc", "2g", 0, 0, 0.3741], ["Ru", "1c", 0.5, 0.5, 0], ["Cu", "1d", 0.5, 0.5, 0.5], ["Cu", "2h", 0.5, 0.5, 0.2488]], "relaxed_in": "r²SCAN", "starting_structure": "a calculated one from the Alexandria database"}, "ground_state": {"method": "r²SCAN", "program": "dft", "energy_above_hull_meV_per_atom": 1, "magnetic_order": "none"}, "notes_on_the_results": {"notes": ["At Cu1, a coarser mesh of k-points changes the gradient by 17%.", "At Cu2, a coarser mesh of k-points changes the gradient by 6%.", "By Löwdin's projections, Cu1's d orbitals hold 9.69 electrons, and dxy + dx²−y² − (dxz + dyz)/2 − dz² is −0.01, with z along the axis of Vzz; Cu2's d orbitals hold 9.69 electrons, and dxy + dx²−y² − (dxz + dyz)/2 − dz² is 0.00, with z along the axis of Vzz. These counts move charge from anions to cations, so they compare only between sites with like neighbours, and to about 0.03 electron. A positive imbalance makes Vzz more positive, but uneven p orbitals, which aren't counted, often outweigh it.", "At Sc1, Sc2 and Ru, a coarser mesh of k-points may change the gradient by up to a quarter, or by 0.04 × 10²¹ V/m² where it is small.", "At Sc2 the asymmetry comes out as 0.00, and 45Sc's coupling and highest NQR line as 0.061 and 0.013 MHz. Only Vzz is given as a value, and it shows only that the gradient is near zero, since in a metal so small a one may be mostly the k-mesh's noise."]}, "run_times": {"this_property": ["r²SCAN single point with electric field gradients (8 atoms, 2,888 k-points): 19 s on 16 vCPUs (AMD EPYC).", "r²SCAN single point with electric field gradients (8 atoms, 1,452 k-points): 32 s on 4 vCPUs (AMD EPYC).", "r²SCAN single point (8 atoms, 676 k-points): 23 s on 4 vCPUs (AMD EPYC).", "Together these used 8.7 vCPU-minutes."]}}